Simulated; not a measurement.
{"formula": "AsTe", "space_group": "Fm-3m", "property": "lattice thermal conductivity", "of": {"temperature_K": 600}, "method": {"name": "the phonons' Boltzmann equation with three-phonon, four-phonon and isotope scattering but none by electrons, and wave-like tunnelling between branches, on forces from r²SCAN+rVV10", "program": "The DFT code, phono3py 4.13 and FourPhonon 1.3, with our own scripts for the force constants", "known_error": "Our test against measurement left out runs that failed such a check."}, "notes": ["The supercells' electrons are smeared by 0.2 eV, which weakens any anomaly that comes from the Fermi surface.", "Wavevectors q are in the reciprocal axes of the conventional cell.", "The values leave out spin–orbit coupling.", "The remaining notes are on the crystal's structure and ground state.", "A real form can lie above another if it is made at high pressure or temperature. DFT can also misrank two forms, as r²SCAN puts rutile above anatase, and hcp Co above bcc."], "caution": "Some of these results are doubtful; see the notes after them.", "structure": {"cell": {"a": 5.875}, "sites": [["As", "4a", 0, 0, 0], ["Te", "4b", 0.5, 0.5, 0.5]], "relaxed_in": "r²SCAN+rVV10", "starting_structure": "a calculated one from the Materials Project"}, "values": {"conductivity_W_per_m_K": null}, "ground_state": {"method": "r²SCAN+rVV10", "program": "dft", "energy_above_hull_meV_per_atom": 125, "magnetic_order": "none"}, "notes_on_the_results": {"notes": ["The conductivity isn't settled, since the fitted force constants miss the harmonic forces by 7.0%, where the limit is 5%. That is a failure of the fit, which in a magnet or a metal can come of the electrons changing their state as the atoms move.", "The fitted force constants miss the cubic forces by 28.0%, where the limit is 25%. That is a failure of the fit, which in a magnet or a metal can come of the electrons changing their state as the atoms move. In displacements as large as thermal motion's at 600 K the cubic forces are 32.2% of the harmonic ones, and we trust force constants of the lattice at rest only up to 30%. Its phonons' widths are on average 5.5% of their frequencies. The solution itself came to 2.64 W/(m K), as a mean over directions. That and the figures below may be far off, and count as no values. In our tests, crystals that were too anharmonic mostly came out at 0.4 to 0.9 times their measured conductivities, but CuI at 4 times. The force constants were fitted to the forces in 72 randomly displaced supercells, without the long-range forces of Born charges, which need a gap.", "In r²SCAN+rVV10 the crystal has no gap, or one of under 0.1 eV. Heat that electrons carry, which is most of a good metal's, is left out, and so is their scattering of phonons. In our test, InAs, InSb and black phosphorus, whose calculated gaps are under 0.1 eV, came within 13% of their measured conductivities. Cu, TiC and θ-TaN came within 15% of the lattice's part in published calculations that have that scattering, but W was 4 times as high. Al was about 2 to 3.5 times as high as published even without it. TiN, HfN, TaC and NbC, which were checked for their high values, were 4 to 9 times as high as published lattice parts.", "The heat capacity is 1.63 MJ/(m³ K). In displacements as large as classical thermal motion's, the cubic forces are 32% of the harmonic ones. The strongest bonds set that figure, which says little of a loosely held atom. Over all the modes, most of which carry little heat, the phonons' widths are on average 5.5% of their frequencies, and would be 2.3% without four-phonon scattering. Four-phonon collisions make 40% of the scattering of those that carry the heat.", "Half of the heat is carried by phonons below 76 cm⁻¹, and nine tenths below 117, in a spectrum that reaches 162. Half is carried by free paths of over 4.3 nm, in modes that hold 13% of the heat capacity. Half is carried by phonons that are faster than 2.2 km/s, and half by those that live longer than 1.8 ps. These medians follow whichever modes still carry the heat, so more scattering can raise them.", "By frequency, in steps of 20 cm⁻¹ from zero, the shares of the heat are 4, 9, 15, 27, 18, 18 and 7%, with 2% above 140. By branch, counted from the lowest at each wavevector, they are 30, 22, 15, 10, 13 and 9%.", "These are the 8 modes with the largest shares of the heat on this mesh of 9,261 wavevectors, each with its number of equivalent wavevectors, its frequency, speed and lifetime, and their joint share: branch 3 at q = (5/21, 1/7, 1/21), ×48, 64 cm⁻¹, 4.2 km/s, 2.2 ps, 0.8%; branch 2 at q = (1/7, 1/21, 1/21), ×24, 17 cm⁻¹, 2.8 km/s, 6.9 ps, 0.6%; branch 3 at q = (1/21, 1/21, 1/21), ×8, 16 cm⁻¹, 3.4 km/s, 9.3 ps, 0.6%; branch 3 at q = (2/7, 4/21, 2/21), ×48, 77 cm⁻¹, 3.5 km/s, 2.2 ps, 0.6%; branch 1 at q = (5/21, 1/7, 1/21), ×48, 24 cm⁻¹, 2.4 km/s, 4.6 ps, 0.5%; branch 3 at q = (4/21, 4/21, 2/21), ×24, 59 cm⁻¹, 3.7 km/s, 3.6 ps, 0.5%; branch 3 at q = (5/21, 1/7, 1/7), ×24, 66 cm⁻¹, 4.0 km/s, 3.0 ps, 0.5%; branch 3 at q = (2/7, 2/21, 0), ×24, 73 cm⁻¹, 3.9 km/s, 2.8 ps, 0.5%. The modes nearest Γ also stand for the longer waves that the mesh misses, so their shares, and those of the lowest frequencies, depend on the mesh. The four-phonon rates are sampled at random, so the lifetime and share of a mode that is scattered mostly that way can be far off.", "It would be 147% higher without four-phonon scattering, 1% higher with one isotope of each element, and 5% lower by relaxation times, which treat every collision as resisting the flow. The rise without four-phonon scattering is more than those collisions' share suggests, partly since it rests on modes with little other scattering, which are sampled coarsely. Tunnelling between modes gives 7% of it, or 0.19 W/(m K), which is left out of the shares of the heat above. Tunnelling isn't calculated again for any figure in grains, with one isotope or without four-phonon scattering. In grains of 100 nm, whose walls scatter every phonon, it is 2.52 W/(m K), or 95% as much.", "At 600 K its phonons are strongly damped. Heat then also shifts their frequencies, which is left out, and can change the value by a third or more.", "A separate calculation of its harmonic spectrum, by frozen waves, found no imaginary mode at its own wavevectors.", "The remaining notes are on the crystal's structure and ground state.", "Another structure of this formula, one built by analogy with a form of SbTe, in space group P-3m1, whose strongest bonds, judged by their lengths, form layers, lies 88 meV per atom below the crystal."]}, "run_times": {"this_property": ["Drawing of randomly displaced supercells: 1 s on 4 vCPUs (AMD EPYC).", "r²SCAN+rVV10 single point, 76 runs: from 17 s (30 atoms, 3×3×3 k-mesh) to 67 s (32 atoms, 50 k-points) on 16 vCPUs, summing to 42 min.", "phono3py and FourPhonon, phonon Boltzmann transport with three-phonon scattering and randomly sampled four-phonon processes, after a fit of force constants to given forces (2 atoms, 9,261 three-phonon q-points): 2.7 min on 16 vCPUs (AMD EPYC).", "Together these used 12 vCPU-hours."]}}